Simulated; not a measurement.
{"material": "NiSi₂ on In₂AsP(001)", "family": "semiconductors under one contact", "design": {"semiconductor": "In2AsP", "face": "(001)", "contact": "NiSi2"}, "name": "NiSi₂ on In₂AsP(001)", "semiconductor": "In2AsP", "semiconductor_face": "(001)", "contact": "NiSi2", "contact_structure": "fluorite type", "contact_space_group": "Fm-3m", "spin": "none, so any magnetic order is left out", "terminating_element": null, "segregated_element": null, "method": "Periodic cells of alternating semiconductor and contact, each with two interfaces and its own orientation of the contact, which takes the strain. The learned potential PET-MAD chose each cell's endings and arrangement. Our DFT code then relaxed all but the semiconductor's middle in r²SCAN (PAW, 480 eV). A barrier joins r²SCAN's Fermi level to the bulk's HSE06 band edges through the electrostatic potential in that middle, with spin–orbit coupling in the valence edge. It and the interface energy are means of the cell's two interfaces. The interface energy is against the bulk semiconductor and the strained contact, whose strain energy is the learned potential's, at the chemical potentials given, which are in the middle of any range that is left free, and against the pure element for any added atoms. That with no reservoir has each cell at the potentials that favour it least, of those that the two crystals allow with the difference between the two mixed elements held as given. A relaxation has settled once its forces are under 0.12 eV/Å and the next step promises under 0.03 eV, or once they are under 0.35 eV/Å and two steps have gained under 0.03 eV.", "check_against_measurements": {"summary": "The calculated electron barriers were compared with 84 published values, for cleanly laid metals and a few silicides on 16 semiconductors, and their difference between two semiconductors under one contact was 0.42 eV off (root mean square), or 0.38 eV without two partly finished cases. Diamond, SiC, GaN and ZnO were then set aside, as their barriers had been 0.6 to 1.2 eV off in separate checks of changing the contact, and on the other eleven it was 0.30 eV off, against 0.58 eV for predicting none, with barriers that were 0.16 eV too low on average, and nearly 0.4 eV on ZnS, ZnTe and CdTe. The difference between two contacts on one III–V crystal was worse than predicting none, and so was that between two nitrides or other such compounds on Si or Ge. On Ge, counting a later comparison, six of the seven contacts that were calculated under 0.35 eV measure 0.49 to 0.60. The ordered alloys, InAs, GaSb, AlSb, AlP, BP, BAs, BeTe, CdSe, the polar faces of CdS, compound contacts on any of these but Si and Ge, hole barriers, interface energies and the effect of changing the face are unchecked.", "properties": {"electron barrier": {"bar": "missed, with an error in a change of 0.42 eV, against a bar of 0.40 and 1.50 for predicting no change, once two partly finished cases are counted", "least_change_taken_as_resolved": "0.45 eV"}}, "failed": {"a barrier's change between two contacts on one III–V crystal": "an error in a change of 0.22 eV, against a bar of 0.40 and 0.17 for predicting no change", "a barrier's change between two nitrides or other such compounds on Si or Ge": "an error in a change of 0.36 eV, against a bar of 0.40 and 0.26 for predicting no change"}}, "notes": ["with one cell, the barrier is that of the arrangement found, and another search could give a different one", "arsenic's chemical potential is against its layers as r²SCAN relaxed them, which lie much further apart than in grey arsenic", "every interface is clean and at 0 K; the search lets the outer 3 to 4 Å of each crystal mix, which for a reactive metal can take up most or all of the contact, as that may be only 11 Å thick", "the search is short and can miss the lowest arrangement, and the barriers have no image lowering or band bending", "the k-mesh is shifted to leave out the zone's centre, so states at a band's very edge aren't sampled; a negative barrier means that the Fermi level lies in the band, and its size is rough", "VASP supplied the band edges' small steps from the k-mesh to the true extrema, and the spin–orbit shift", "the two mixed elements' chemical potentials differ as the energies of formation of InAs and InP do, or as nearly as the contact allows", "In₂AsP is an ordered crystal, which stands for the alloy with equal parts"], "caution": "Some of these results are doubtful; see the notes after them.", "electron_barrier_eV": 0.16, "hole_barrier_eV": 0.59, "hse06_band_gap_eV": 0.75, "interface_energy_J_per_m2": 0.99, "interface_energy_with_no_reservoir_J_per_m2": 1.6, "values_are": "means over the cells", "cells_without_a_result": 0, "barrier_standard_error_eV": 0.14, "barrier_standard_error_is": "from the 0.14 eV by which such a contact's cells usually scatter", "chemical_potentials_against_the_elements_eV": {"In": -0.37, "As": -0.39, "P": -0.37, "Ni": -0.53, "Si": -0.26}, "cells": [{"contact_face": "(100)", "contact_strains_percent": [-0.2, -0.2], "area_angstrom2": 72.2, "formula": "As19In36Ni32P22Si50", "electron_barrier_eV": 0.16, "hole_barrier_eV": 0.59, "interface_energy_J_per_m2": 0.99, "rough_electron_barriers_at_the_semiconductors_upper_and_lower_faces_from_the_field_in_its_middle_eV": [0.22, 0.09], "k_mesh": [4, 4, 1], "largest_force_eV_per_angstrom": 0.056, "relaxation_settled": true, "thickest_mixed_layer_angstrom": 0.4, "contact_atoms": 82, "contact_atoms_over_3.6_angstrom_from_the_semiconductors": 52, "structure_from_the_learned_potential": {"lattice_angstrom": [[8.495, 0.0, 0.0], [0.0, 8.496, 0.0], [0.747, 4.127, 42.54]], "species": ["Ni", "Ni", "Ni", "Ni", "Ni", "Si", "Si", "Si", "Si", "Si", "Si", "Si", "Si", "Si", "Si", "Ni", "Ni", "Ni", "Ni", "Ni", "P", "P", "P", "P", "P", "Ni", "In", "In", "In", "In", "As", "As", "As", "As", "In", "In", "In", "In", "P", "P", "P", "P", "In", "In", "In", "In", "As", "As", "As", "As", "In", "In", "In", "In", "P", "P", "P", "P", "In", "In", "In", "In", "As", "As", "As", "As", "In", "In", "In", "In", "P", "P", "P", "P", "In", "In", "In", "In", "As", "As", "As", "As", "In", "In", "In", "In", "P", "P", "P", "P", "In", "In", "In", "In", "As", "As", "As", "P", "Ni", "Ni", "Ni", "Ni", "Ni", "Ni", "Si", "Si", "Si", "Si", "Si", "Si", "Si", "Si", "Si", "Si", "Ni", "Ni", "Ni", "Ni", "Ni", "Si", "Si", "Si", "Si", "Si", "Si", "Si", "Si", "Si", "Si", "Ni", "Ni", "Ni", "Ni", "Ni", "Si", "Si", "Si", "Si", "Si", "Si", "Si", "Si", "Si", "Si", "Ni", "Ni", "Ni", "Ni", "Ni", "Si", "Si", "Si", "Si", "Si", "Si", "Si", "Si", "Si", "Si"], "cartesian_positions_angstrom": [[8.157, 2.948, -17.277], [6.465, 6.363, -17.286], [4.732, 1.292, -17.263], [3.053, 4.694, -17.249], [1.358, 8.043, -17.228], [4.788, 5.542, -15.936], [5.611, 8.113, -15.923], [8.12, 7.196, -15.906], [3.881, 2.965, -15.892], [0.476, 1.271, -15.887], [7.319, 4.621, -15.873], [1.334, 3.859, -15.866], [2.2, 6.36, -15.848], [6.452, 2.119, -15.836], [3.029, 0.39, -15.817], [5.558, 3.846, -14.68], [2.172, 2.147, -14.679], [3.988, 7.2, -14.638], [7.303, 0.376, -14.613], [0.472, 5.547, -14.57], [5.434, 5.846, -13.516], [7.51, 6.836, -13.459], [2.229, 6.501, -13.444], [3.957, 2.654, -13.436], [0.454, 1.441, -13.394], [2.446, 0.199, -13.197], [5.142, 0.403, -12.885], [0.101, 3.962, -12.47], [4.173, 4.476, -11.638], [0.069, 8.232, -11.384], [2.545, 8.488, -10.636], [6.545, 4.192, -10.554], [6.156, 0.03, -10.438], [1.892, 4.269, -10.445], [6.365, 6.299, -8.962], [6.368, 2.166, -8.915], [2.125, 6.433, -8.963], [2.128, 2.072, -8.991], [8.495, 6.372, -7.501], [8.495, 2.124, -7.501], [4.247, 6.372, -7.501], [4.247, 2.124, -7.501], [0.0, 0.0, -6.048], [8.495, 4.248, -6.048], [4.247, 0.0, -6.048], [4.247, 4.248, -6.048], [6.371, 8.496, -4.501], [6.371, 4.248, -4.501], [2.124, 8.496, -4.501], [2.124, 4.248, -4.501], [6.371, 6.372, -2.952], [6.371, 2.124, -2.952], [2.124, 6.372, -2.952], [2.124, 2.124, -2.952], [8.495, 6.372, -1.5], [8.495, 2.124, -1.5], [4.247, 6.372, -1.5], [4.247, 2.124, -1.5], [0.0, 0.0, -0.047], [8.495, 4.248, -0.047], [4.247, 0.0, -0.047], [4.247, 4.248, -0.047], [6.371, 8.496, 1.5], [6.371, 4.248, 1.5], [2.124, 8.496, 1.5], [2.124, 4.248, 1.5], [6.371, 6.372, 3.048], [6.371, 2.124, 3.048], [2.124, 6.372, 3.048], [2.124, 2.124, 3.048], [8.495, 6.372, 4.501], [8.495, 2.124, 4.501], [4.247, 6.372, 4.501], [4.247, 2.124, 4.501], [0.0, 0.0, 5.954], [8.495, 4.248, 5.954], [4.247, 0.0, 5.954], [4.247, 4.248, 5.954], [6.371, 8.496, 7.501], [6.371, 4.248, 7.501], [2.124, 8.496, 7.501], [2.124, 4.248, 7.501], [6.382, 6.32, 9.096], [6.319, 2.164, 9.062], [2.154, 6.351, 9.056], [2.109, 2.14, 8.999], [0.016, 2.413, 10.417], [0.05, 6.283, 10.515], [4.16, 2.217, 10.515], [4.245, 6.176, 10.588], [8.484, 0.161, 11.48], [4.17, 8.462, 11.68], [0.48, 4.302, 12.326], [3.8, 4.146, 12.367], [1.967, 8.087, 13.184], [6.344, 0.271, 13.183], [6.434, 3.663, 13.275], [7.034, 6.573, 13.561], [2.096, 3.779, 14.479], [3.723, 0.274, 14.672], [7.11, 1.882, 14.701], [5.537, 5.391, 14.708], [0.459, 7.075, 14.722], [1.266, 1.15, 14.792], [0.37, 2.949, 15.786], [3.033, 2.124, 15.802], [3.769, 4.557, 15.845], [1.296, 5.364, 15.872], [4.616, 7.077, 15.887], [6.335, 3.644, 15.877], [5.419, 1.106, 15.937], [7.224, 6.293, 15.942], [8.001, 0.274, 15.99], [2.137, 7.853, 16.0], [8.028, 4.548, 17.248], [4.649, 2.859, 17.3], [6.318, 7.92, 17.318], [1.279, 1.169, 17.305], [2.955, 6.202, 17.352], [2.101, 7.949, 18.609], [7.194, 6.233, 18.621], [3.81, 4.526, 18.616], [0.402, 2.854, 18.571], [5.484, 1.147, 18.595], [6.351, 3.7, 18.6], [2.952, 2.007, 18.59], [8.052, 0.311, 18.592], [4.64, 7.076, 18.616], [1.232, 5.379, 18.586], [7.199, 1.996, 19.937], [3.801, 0.3, 19.95], [0.399, 7.096, 19.939], [5.503, 5.388, 19.966], [2.089, 3.696, 19.952], [8.048, 0.299, 21.28], [4.65, 7.093, 21.287], [1.25, 5.398, 21.283], [6.353, 3.69, 21.282], [2.948, 1.998, 21.28], [3.795, 4.547, 21.287], [0.398, 2.843, 21.281], [5.5, 1.152, 21.281], [2.1, 7.941, 21.281], [7.201, 6.246, 21.29], [4.649, 2.852, 22.617], [1.253, 1.14, 22.617], [6.349, 7.947, 22.616], [2.949, 6.246, 22.621], [8.047, 4.545, 22.622], [5.501, 1.152, 23.951], [2.105, 7.945, 23.982], [7.193, 6.248, 23.98], [3.793, 4.543, 23.982], [0.413, 2.845, 23.953], [1.26, 5.381, 23.963], [6.344, 3.711, 23.969], [2.949, 2.0, 23.952], [8.052, 0.285, 23.966], [4.642, 7.109, 23.962]]}, "structure_relaxed_in_r2scan": {"lattice_angstrom": [[8.495, 0.0, 0.0], [0.0, 8.496, 0.0], [0.748, 4.122, 42.544]], "species": ["Ni", "Ni", "Ni", "Ni", "Ni", "Si", "Si", "Si", "Si", "Si", "Si", "Si", "Si", "Si", "Si", "Ni", "Ni", "Ni", "Ni", "Ni", "P", "P", "P", "P", "P", "Ni", "In", "In", "In", "In", "As", "As", "As", "As", "In", "In", "In", "In", "P", "P", "P", "P", "In", "In", "In", "In", "As", "As", "As", "As", "In", "In", "In", "In", "P", "P", "P", "P", "In", "In", "In", "In", "As", "As", "As", "As", "In", "In", "In", "In", "P", "P", "P", "P", "In", "In", "In", "In", "As", "As", "As", "As", "In", "In", "In", "In", "P", "P", "P", "P", "In", "In", "In", "In", "As", "As", "As", "P", "Ni", "Ni", "Ni", "Ni", "Ni", "Ni", "Si", "Si", "Si", "Si", "Si", "Si", "Si", "Si", "Si", "Si", "Ni", "Ni", "Ni", "Ni", "Ni", "Si", "Si", "Si", "Si", "Si", "Si", "Si", "Si", "Si", "Si", "Ni", "Ni", "Ni", "Ni", "Ni", "Si", "Si", "Si", "Si", "Si", "Si", "Si", "Si", "Si", "Si", "Ni", "Ni", "Ni", "Ni", "Ni", "Si", "Si", "Si", "Si", "Si", "Si", "Si", "Si", "Si", "Si"], "cartesian_positions_angstrom": [[8.163, 2.939, -17.313], [6.461, 6.361, -17.304], [4.728, 1.299, -17.292], [3.058, 4.692, -17.268], [1.349, 8.049, -17.253], [4.791, 5.54, -15.951], [5.6, 8.12, -15.941], [8.116, 7.195, -15.926], [3.881, 2.973, -15.902], [0.486, 1.276, -15.91], [7.332, 4.618, -15.903], [1.34, 3.843, -15.902], [2.208, 6.36, -15.874], [6.461, 2.12, -15.88], [3.026, 0.393, -15.858], [5.584, 3.849, -14.7], [2.182, 2.134, -14.679], [3.965, 7.201, -14.666], [7.298, 0.385, -14.649], [0.486, 5.543, -14.612], [5.433, 5.869, -13.549], [7.51, 6.841, -13.506], [2.237, 6.453, -13.442], [3.973, 2.696, -13.464], [0.429, 1.461, -13.424], [2.37, 0.162, -13.146], [5.132, 0.418, -12.933], [0.077, 3.969, -12.499], [4.125, 4.497, -11.661], [0.113, 8.248, -11.44], [2.576, 8.479, -10.592], [6.519, 4.21, -10.576], [6.196, 0.027, -10.47], [1.859, 4.254, -10.436], [6.369, 6.306, -8.968], [6.372, 2.171, -8.932], [2.126, 6.416, -8.957], [2.127, 2.066, -8.982], [8.495, 6.372, -7.501], [8.495, 2.124, -7.501], [4.247, 6.372, -7.501], [4.247, 2.124, -7.501], [0.0, 0.0, -6.048], [8.495, 4.248, -6.048], [4.247, 0.0, -6.048], [4.247, 4.248, -6.048], [6.371, 8.496, -4.501], [6.371, 4.248, -4.501], [2.124, 8.496, -4.501], [2.124, 4.248, -4.501], [6.371, 6.372, -2.952], [6.371, 2.124, -2.952], [2.124, 6.372, -2.952], [2.124, 2.124, -2.952], [8.495, 6.372, -1.5], [8.495, 2.124, -1.5], [4.247, 6.372, -1.5], [4.247, 2.124, -1.5], [0.0, 0.0, -0.047], [8.495, 4.248, -0.047], [4.247, 0.0, -0.047], [4.247, 4.248, -0.047], [6.371, 8.496, 1.5], [6.371, 4.248, 1.5], [2.124, 8.496, 1.5], [2.124, 4.248, 1.5], [6.371, 6.372, 3.048], [6.371, 2.124, 3.048], [2.124, 6.372, 3.048], [2.124, 2.124, 3.048], [8.495, 6.372, 4.501], [8.495, 2.124, 4.501], [4.247, 6.372, 4.501], [4.247, 2.124, 4.501], [0.0, 0.0, 5.954], [8.495, 4.248, 5.954], [4.247, 0.0, 5.954], [4.247, 4.248, 5.954], [6.371, 8.496, 7.501], [6.371, 4.248, 7.501], [2.124, 8.496, 7.501], [2.124, 4.248, 7.501], [6.366, 6.318, 9.104], [6.318, 2.166, 9.078], [2.156, 6.352, 9.061], [2.111, 2.14, 9.01], [0.014, 2.414, 10.442], [0.045, 6.268, 10.507], [4.158, 2.213, 10.532], [4.233, 6.176, 10.611], [8.488, 0.142, 11.464], [4.162, 8.464, 11.718], [0.453, 4.304, 12.371], [3.772, 4.122, 12.387], [1.946, 8.072, 13.176], [6.339, 0.308, 13.193], [6.424, 3.671, 13.294], [7.034, 6.64, 13.578], [2.1, 3.765, 14.489], [3.737, 0.274, 14.646], [7.13, 1.899, 14.711], [5.552, 5.402, 14.714], [0.462, 7.084, 14.733], [1.293, 1.138, 14.816], [0.366, 2.956, 15.788], [3.053, 2.116, 15.811], [3.777, 4.561, 15.831], [1.303, 5.372, 15.874], [4.618, 7.083, 15.884], [6.345, 3.653, 15.886], [5.432, 1.097, 15.933], [7.232, 6.3, 15.95], [8.002, 0.277, 15.991], [2.153, 7.86, 16.002], [8.037, 4.562, 17.267], [4.655, 2.857, 17.304], [6.313, 7.916, 17.331], [1.284, 1.177, 17.328], [2.959, 6.201, 17.363], [2.102, 7.947, 18.609], [7.191, 6.24, 18.623], [3.817, 4.527, 18.618], [0.402, 2.857, 18.569], [5.486, 1.145, 18.601], [6.354, 3.702, 18.593], [2.96, 2.011, 18.598], [8.052, 0.312, 18.591], [4.639, 7.075, 18.628], [1.233, 5.39, 18.589], [7.199, 2.003, 19.944], [3.801, 0.301, 19.965], [0.393, 7.099, 19.949], [5.511, 5.383, 19.974], [2.087, 3.706, 19.959], [8.045, 0.303, 21.278], [4.649, 7.09, 21.279], [1.247, 5.403, 21.277], [6.349, 3.688, 21.284], [2.943, 1.999, 21.275], [3.796, 4.548, 21.282], [0.399, 2.838, 21.275], [5.501, 1.156, 21.279], [2.098, 7.94, 21.278], [7.201, 6.243, 21.29], [4.642, 2.853, 22.613], [1.252, 1.138, 22.614], [6.346, 7.948, 22.604], [2.947, 6.245, 22.606], [8.046, 4.541, 22.612], [5.498, 1.153, 23.946], [2.111, 7.938, 23.97], [7.191, 6.248, 23.964], [3.786, 4.548, 23.975], [0.41, 2.844, 23.95], [1.262, 5.371, 23.949], [6.341, 3.705, 23.963], [2.948, 1.996, 23.957], [8.052, 0.277, 23.958], [4.641, 7.108, 23.951]]}}], "notes_on_the_results": {"notes": ["in cell 1 the two interfaces together are rich in the semiconductor's anions, as the search could choose among a face's endings and add atoms; a real contact with fewer to draw on could have another barrier", "at electron barriers under 0.10 eV the Fermi level is inside r²SCAN's own conduction band, whose electrons may hold the barrier up", "the search could add or remove atoms at the chemical potentials given, as if from a reservoir, and the interface energy includes what that gained; had the two crystals been their only source, with pure elements left over or the alloy's proportions shifted, the same cells would give 1.60 J/m², or less if those elements reacted in turn", "along (001) this ordered alloy is a stack of pure planes, and the search tried only three of each face's four endings, so which parent compound's layer meets the contact, and a surplus of up to a plane, may come from that limit or from only a slight preference"]}, "run_times": ["structure search with the learned potential PET-MAD (159 atoms): 952 s on 16 vCPUs (AMD EPYC).", "r²SCAN relaxation in our DFT code (159 atoms): 284 s on 16 vCPUs (AMD EPYC).", "r²SCAN single point in our DFT code (159 atoms): 2,133 s on 16 vCPUs (AMD EPYC)."]}